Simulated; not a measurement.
{"material": "amorphous Sb₂₈Ge₁₀Se₅₂S₁₀", "nominal_atomic_percent": {"Ge": 10.0, "S": 10.0, "Sb": 28.0, "Se": 52.0}, "how_its_cells_were_made": "A learned potential (a NEP) cooled 6 melts of about 100 atoms (starting temperature 1200 K) at 0.7 K/ps, under 0.3 GPa, and another, PET-MAD, annealed them. VASP, in r²SCAN+rVV10 without spin, then relaxed each glass's atoms and volume at 0 K. The melts were cooled under a load, which was chosen to bring six trial glasses near their measured densities. So fast a quench leaves more disorder than a real glass has, and the composition may really crystallise or unmix.", "cells": 6, "density": {"method": "The volume that VASP's r²SCAN+rVV10 gave after the learned potential's quench.", "known_error": "It was about 4% under the measured density in 32 chalcogenide glasses and films.", "g_per_cm3": 4.69}, "thermal_conductivity": {"method": "Calculated by the harmonic theory of Allen and Feldman, in r²SCAN+rVV10 without spin, by our plane-wave PAW DFT code. That relaxed each cell's atoms again at its volume, to 0.003 eV/Å, and found its force constants by perturbation theory, at 300 eV and Γ. They were interpolated to 4×4×4 wavevectors, with the long-ranged forces of the Born charges. A mode's diffusivity sums its couplings to the others by the heat flux, and we gave that sum's delta function a Gaussian's standard deviation of 0.37 to 0.38 meV, which is four spacings of the lower half of the modes. The modes have Bose–Einstein statistics, and the structure is frozen at every temperature. Anharmonicity, the long free paths of sound waves, any electrons' heat and a film's interfaces are left out.", "known_error": "It usually reads low, and it failed its check on changes. For about 35 chalcogenide glasses and films at room temperature, it gave a median of about 0.75 of the measured value, and 0.6 to 1.15 for eight in ten. Most bulk selenides read about 0.7, as did Ge₂Sb₂Te₅, the best-measured film, while one laboratory's films and two Te-rich glasses mostly read high. It followed the changes among bulk Ge–Ga–Se glasses, but among like tellurides it did worse than assuming none. Other temperatures are unchecked, and many such glasses soften or crystallise below 600 K.", "numerical_tests": "In tests on about ten chalcogenide cells, another k-point moved the value at 300 K by up to 4%, and the recommended 500 eV by about 1% at most. Leaving out the Born charges' forces lowered it by 2 to 6%. VASP's force constants, with our own sum, gave 7% more in one cell. Twice the atoms moved GeSe₂'s by −1 ± 3%.", "cautions": ["Some of these results are doubtful; see the notes after them."], "at_300_k_w_per_m_k": 0.154, "its_standard_error_over_the_cells": 0.004, "by_cell_at_300_k_w_per_m_k": {"1": 0.164, "2": 0.148, "3": 0.138, "4": 0.149, "5": 0.16, "6": 0.165}, "thermal_diffusivity_at_300_k_mm2_per_s": 0.119, "by_temperature_w_per_m_k": {"100 K": 0.137, "150 K": 0.147, "200 K": 0.151, "250 K": 0.153, "300 K": 0.154, "400 K": 0.155, "500 K": 0.156, "600 K": 0.156}, "notes_on_the_results": {"cautions": ["In cell 6, some interpolated modes away from Γ are imaginary, and are left out."]}}, "minimum_thermal_conductivity": {"method": "Cahill and Pohl's formula, for comparison, with the speeds of sound from Voigt's averages of VASP's r²SCAN+rVV10 elastic constants. For those a learned potential proposed how the ions follow a strain.", "known_error": "It reads high. For about 35 chalcogenides, the value at 300 K was a median 1.3 times the measured one, and 1.1 to 2.1 for eight in ten. Such cells' Young's moduli average about 14% under the measured ones, so the speeds are probably a little low.", "longitudinal_and_transverse_speeds_km_per_s": [2.19, 1.18], "at_300_k_w_per_m_k": 0.26, "at_high_temperature_w_per_m_k": 0.26}, "thermodynamics": {"method": "Our harmonic sums over the same r²SCAN+rVV10 modes of our DFT code, at constant volume.", "known_error": "They weren't checked against measurements. They leave out anharmonicity, expansion, the glass transition and the configurational entropy.", "heat_capacity_j_per_g_k": {"100 K": 0.206, "150 K": 0.243, "200 K": 0.261, "250 K": 0.271, "300 K": 0.277, "400 K": 0.283, "500 K": 0.286, "600 K": 0.287}, "vibrational_entropy_at_300_k_j_per_k_and_mole_of_atoms": 42.0, "zero_point_energy_mev_per_atom": 25.9}, "vibrations": {"method": "Our sums over the same harmonic r²SCAN+rVV10 modes and Allen–Feldman diffusivities of our DFT code, with the cells pooled. A participation ratio is 1 where all atoms share a mode's energy equally.", "known_error": "They weren't checked against measurements. In four cells of various glasses, VASP's wavenumbers agreed within about 5 cm⁻¹ (root mean square). So small a cell describes the lowest band poorly, and overstates a localised mode's participation ratio.", "columns": ["per cent of the modes", "their mean diffusivity in mm²/s", "per cent of the conductivity at 300 K", "their mean participation ratio at Γ", "per cent of the infrared intensity at Γ, by the Born charges of every cell"], "by_wavenumber_per_cm": {"0 to 50": [17.1, 0.295, 44.5, 0.45, 3.1], "50 to 100": [27.1, 0.143, 33.9, 0.42, 11.6], "100 to 150": [14.7, 0.065, 8.3, 0.25, 14.1], "150 to 200": [13.9, 0.063, 7.3, 0.18, 30.1], "200 to 250": [13.7, 0.036, 4.0, 0.15, 11.6], "250 to 300": [8.1, 0.025, 1.6, 0.07, 16.3], "300 to 350": [3.0, 0.018, 0.4, 0.04, 6.4], "350 to 400": [2.3, 0.005, 0.1, 0.02, 6.5], "400 to 450": [0.2, 0.0, 0.0, 0.02, 0.4]}}, "dielectric_response": {"method": "Perturbation theory in r²SCAN+rVV10 by our DFT code, on one shifted k-point, with the ions' part from the harmonic modes at Γ. One soft mode can dominate that part in a cell, so these are medians over every cell.", "known_error": "These weren't checked against measurements, and defect levels in a quenched cell's gap can inflate them. In 99 chalcogenide cells the electronic constant was a median 6% above that of a method in VASP, and the static one 9%. In cell 6, the program warned that the k-points may be too few for this response.", "electronic_dielectric_constant": 8.2, "static_dielectric_constant": 17.9, "mean_born_charges_e": {"Ge": 2.58, "S": -1.96, "Sb": 3.01, "Se": -1.77}}, "run_times": ["r²SCAN+rVV10 relaxation, perturbation theory with a field and Allen–Feldman sums in our DFT code, 6 runs (100 atoms): 853 to 1,088 s each on 16 vCPUs (AMD EPYC)."]}